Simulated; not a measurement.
{"formula": "Ca3Be2(HPO4)2(PO4)2·4H2O", "space_group": "P-1", "property": "effective masses", "method": {"name": "r²SCAN without spin–orbit coupling or phonons, as the bare bands' conductivity masses, averaged over each edge's carriers at 300 K", "program": "The DFT code and BoltzTraP2 26.3.1", "known_error": "We have no test on bands as narrow as its holes', whose masses depend strongly on the functional, and whose real carriers often hop as small polarons, while in our tests the electrons' masses of 12 semiconductors were 8% off HSE06's."}, "notes": ["A carrier's mass is the harmonic mean over directions.", "The distance to the next band is the least at one k-point, among the states within 0.1 eV of the edge.", "A density-of-states mass gives the effective density of states at 300 K, and can lie under the conductivity mass where a band isn't parabolic.", "Coordinates of k are in the reciprocal axes of the conventional cell.", "The remaining notes are on the crystal's structure and ground state.", "The gap in r²SCAN is typically 20 to 30% too narrow, by our tests."], "values": {"electron_mass_mₑ": 0.52, "electron_masses_by_direction_mₑ": {"at 3° from the normal to the bc plane": 0.5, "at 2° from c": 0.53, "at 5° from the normal to the ac plane": 0.54}, "electron_density_of_states_mass_mₑ": 0.52, "effective_density_of_conduction_states_at_300_K_per_cm3": 9.3e+18, "conduction_bottom_at": "Γ", "distance_to_the_next_conduction_band_eV": 1.47, "hole_mass_mₑ": 23, "hole_masses_by_direction_mₑ": {"at 23° from [011]": 15, "at 9° from [1−10]": 26, "at 13° from [11−1]": 38}, "hole_density_of_states_mass_mₑ": 16, "effective_density_of_valence_states_at_300_K_per_cm3": 1.6e+21, "valence_top_at": "near k = (−0.28, 0.08, 0.5)", "distance_to_the_next_valence_band_eV": 0.01}, "structure": {"cell": {"a": 7.04, "b": 7.312, "c": 7.671, "alpha": 101.74, "beta": 94.8, "gamma": 96.66}, "sites": [["Ca", "1a", 0, 0, 0], ["Ca", "2i", 0.0237, 0.2901, 0.6087], ["Be", "2i", 0.4843, 0.7344, 0.4192], ["H", "2i", 0.1705, 0.6505, 0.0308], ["H", "2i", 0.2815, 0.8171, 0.1697], ["H", "2i", 0.2723, 0.3595, 0.9534], ["H", "2i", 0.3718, 0.4814, 0.8324], ["H", "2i", 0.5028, 0.8453, 0.8818], ["P", "2i", 0.2691, 0.3565, 0.3016], ["P", "2i", 0.3164, 0.956, 0.6989], ["O", "2i", 0.0715, 0.4148, 0.332], ["O", "2i", 0.1158, 0.0123, 0.7137], ["O", "2i", 0.1497, 0.7578, 0.1244], ["O", "2i", 0.248, 0.4466, 0.8747], ["O", "2i", 0.2676, 0.2164, 0.1215], ["O", "2i", 0.3063, 0.8056, 0.5247], ["O", "2i", 0.3185, 0.2563, 0.4569], ["O", "2i", 0.365, 0.8634, 0.8627], ["O", "2i", 0.4228, 0.5241, 0.302], ["O", "2i", 0.4739, 0.122, 0.7143]], "relaxed_in": "r²SCAN", "starting_structure": "a measured one from the Crystallography Open Database"}, "ground_state": {"method": "r²SCAN", "program": "dft", "energy_above_hull_meV_per_atom": 0, "magnetic_order": "none"}, "run_times": {"this_property": ["r²SCAN single point with band energies, 6 runs (39 atoms, 36 k-points): from 7 s (bands at 1 k-point) to 37 s (bands at 320 k-points) on 16 vCPUs (AMD EPYC), summing to 2.5 min.", "BoltzTraP2, band interpolation and Boltzmann transport (39 atoms, 7 bands, 604 irreducible k-points): 6 s on 4 vCPUs (AMD EPYC).", "Together these used 41 vCPU-minutes."]}}